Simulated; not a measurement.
{"series": "Responses to fields and strains: Hf0.5Zr0.5O2 with 1 X on cation sites and 1 anion vacancy, in a cell of 32 formula units, as a (001) film at +2% strain", "what_changes": "the element X", "about": "These values are gathered from the members' own records, and the series may have further members that aren't given here. A pair of members is compared in the methods that have both. The methods disagree on it if two put it in opposite orders, each by more than any stated margin, and it's otherwise too close to tell if one is within that margin. Signs are counted likewise. A percentage is null where the mean size is within the margin. Agreement between methods doesn't show that they're right.", "quantities": [{"quantity": "the polar phase's static permittivity normal to the film", "methods_and_checks": ["DFT, for one domain at 0 K, from structures that the learned potential PET-MAD proposed. Each functional has its own relaxations. Against measurements, the static permittivity of stress-free cells in r²SCAN+rVV10 had errors of −31 to +145% (8 values) in HfO2 and its alloys and −11 to +27% (6 values) in ZrO2 and its alloys."], "members": [{"member": "Sr", "r²SCAN+rVV10": 26.9, "r²SCAN": 28.4, "PBEsol": 27.9, "LDA": 25.7}, {"member": "Mg", "r²SCAN+rVV10": 26.3, "r²SCAN": 27.5, "PBEsol": 27.2, "LDA": 25.1}, {"member": "Ca", "r²SCAN+rVV10": 26.6, "r²SCAN": 28.0, "PBEsol": 27.6, "LDA": 25.4}, {"member": "Ba", "r²SCAN+rVV10": 27.2, "r²SCAN": 28.9, "PBEsol": 28.2, "LDA": 25.9}, {"member": "Be", "r²SCAN+rVV10": 25.9, "r²SCAN": 27.3, "PBEsol": 26.9, "LDA": 24.8}, {"member": "Zn", "r²SCAN+rVV10": 26.4, "r²SCAN": 27.7, "PBEsol": 27.4, "LDA": 25.3}], "agreement": {"margin": 0.3, "all methods": {"on_each_member's_sign": {"agree": 6, "disagree": 0}, "on_each_pair's_order": {"agree": 9, "disagree": 0, "too_close_to_tell": 6}}, "r²SCAN against r²SCAN+rVV10": {"on_each_member's_sign": {"agree": 6, "disagree": 0}, "on_each_pair's_order": {"agree": 9, "disagree": 0, "too_close_to_tell": 6}, "mean_difference": 1.42, "mean_absolute_difference_as_percent_of_the_mean_size": 5.3, "mean_absolute_difference_in_changes_between_members_as_percent_of_their_mean_size": 36.5}, "PBEsol against r²SCAN+rVV10": {"on_each_member's_sign": {"agree": 6, "disagree": 0}, "on_each_pair's_order": {"agree": 9, "disagree": 0, "too_close_to_tell": 6}, "mean_difference": 0.983, "mean_absolute_difference_as_percent_of_the_mean_size": 3.7, "mean_absolute_difference_in_changes_between_members_as_percent_of_their_mean_size": 5.9}, "LDA against r²SCAN+rVV10": {"on_each_member's_sign": {"agree": 6, "disagree": 0}, "on_each_pair's_order": {"agree": 9, "disagree": 0, "too_close_to_tell": 6}, "mean_difference": -1.18, "mean_absolute_difference_as_percent_of_the_mean_size": 4.5, "mean_absolute_difference_in_changes_between_members_as_percent_of_their_mean_size": 15.3}}}, {"quantity": "the polar phase's e33, in C/m²", "methods_and_checks": ["DFT, for one domain at 0 K, from structures that the learned potential PET-MAD proposed. Each functional has its own relaxations. Signs are for an axis along the polarisation, as counted from the fluorite structure. This quantity wasn't checked against measurements in HfO2 or ZrO2."], "members": [{"member": "Sr", "r²SCAN+rVV10": -2.1, "r²SCAN": -2.11, "PBEsol": -2.01, "LDA": -2.1}, {"member": "Mg", "r²SCAN+rVV10": -1.98, "r²SCAN": -1.94, "PBEsol": -1.91, "LDA": -2.01}, {"member": "Ca", "r²SCAN+rVV10": -1.99, "r²SCAN": -1.96, "PBEsol": -1.91, "LDA": -2.0}, {"member": "Ba", "r²SCAN+rVV10": -2.14, "r²SCAN": -2.23, "PBEsol": -2.06, "LDA": -2.14}, {"member": "Be", "r²SCAN+rVV10": -1.91, "r²SCAN": -1.88, "PBEsol": -1.84, "LDA": -1.95}, {"member": "Zn", "r²SCAN+rVV10": -1.95, "r²SCAN": -1.93, "PBEsol": -1.89, "LDA": -1.98}], "agreement": {"margin": 0.015, "all methods": {"on_each_member's_sign": {"agree": 6, "disagree": 0}, "on_each_pair's_order": {"agree": 13, "disagree": 0, "too_close_to_tell": 2}}, "r²SCAN against r²SCAN+rVV10": {"on_each_member's_sign": {"agree": 6, "disagree": 0}, "on_each_pair's_order": {"agree": 13, "disagree": 0, "too_close_to_tell": 2}, "mean_difference": 0.00333, "mean_absolute_difference_as_percent_of_the_mean_size": 1.8, "mean_absolute_difference_in_changes_between_members_as_percent_of_their_mean_size": 48.4}, "PBEsol against r²SCAN+rVV10": {"on_each_member's_sign": {"agree": 6, "disagree": 0}, "on_each_pair's_order": {"agree": 14, "disagree": 0, "too_close_to_tell": 1}, "mean_difference": 0.075, "mean_absolute_difference_as_percent_of_the_mean_size": 3.7, "mean_absolute_difference_in_changes_between_members_as_percent_of_their_mean_size": 11.8}, "LDA against r²SCAN+rVV10": {"on_each_member's_sign": {"agree": 6, "disagree": 0}, "on_each_pair's_order": {"agree": 14, "disagree": 0, "too_close_to_tell": 1}, "mean_difference": -0.0183, "mean_absolute_difference_as_percent_of_the_mean_size": 0.9, "mean_absolute_difference_in_changes_between_members_as_percent_of_their_mean_size": 19.3}}}, {"quantity": "the polar phase's d33 with its plane clamped, in pm/V", "methods_and_checks": ["DFT, for one domain at 0 K, from structures that the learned potential PET-MAD proposed. Each functional has its own relaxations. Signs are for an axis along the polarisation, as counted from the fluorite structure. This quantity wasn't checked against measurements in HfO2 or ZrO2."], "members": [{"member": "Sr", "r²SCAN+rVV10": -6.19, "r²SCAN": -6.28, "PBEsol": -6.16, "LDA": -6.23}, {"member": "Mg", "r²SCAN+rVV10": -5.59, "r²SCAN": -5.52, "PBEsol": -5.66, "LDA": -5.75}, {"member": "Ca", "r²SCAN+rVV10": -5.72, "r²SCAN": -5.65, "PBEsol": -5.71, "LDA": -5.78}, {"member": "Ba", "r²SCAN+rVV10": -6.43, "r²SCAN": -6.84, "PBEsol": -6.45, "LDA": -6.45}, {"member": "Be", "r²SCAN+rVV10": -5.58, "r²SCAN": -5.53, "PBEsol": -5.64, "LDA": -5.79}, {"member": "Zn", "r²SCAN+rVV10": -5.53, "r²SCAN": -5.49, "PBEsol": -5.59, "LDA": -5.67}], "agreement": {"margin": 0.05, "all methods": {"on_each_member's_sign": {"agree": 6, "disagree": 0}, "on_each_pair's_order": {"agree": 10, "disagree": 0, "too_close_to_tell": 5}}, "r²SCAN against r²SCAN+rVV10": {"on_each_member's_sign": {"agree": 6, "disagree": 0}, "on_each_pair's_order": {"agree": 12, "disagree": 0, "too_close_to_tell": 3}, "mean_difference": -0.045, "mean_absolute_difference_as_percent_of_the_mean_size": 2.1, "mean_absolute_difference_in_changes_between_members_as_percent_of_their_mean_size": 44.7}, "PBEsol against r²SCAN+rVV10": {"on_each_member's_sign": {"agree": 6, "disagree": 0}, "on_each_pair's_order": {"agree": 12, "disagree": 0, "too_close_to_tell": 3}, "mean_difference": -0.0283, "mean_absolute_difference_as_percent_of_the_mean_size": 0.7, "mean_absolute_difference_in_changes_between_members_as_percent_of_their_mean_size": 11.6}, "LDA against r²SCAN+rVV10": {"on_each_member's_sign": {"agree": 6, "disagree": 0}, "on_each_pair's_order": {"agree": 11, "disagree": 0, "too_close_to_tell": 4}, "mean_difference": -0.105, "mean_absolute_difference_as_percent_of_the_mean_size": 1.8, "mean_absolute_difference_in_changes_between_members_as_percent_of_their_mean_size": 21.5}}}, {"quantity": "the monoclinic phase's static permittivity normal to the film, with its long axis (when stress-free) in the film's plane and its twofold axis in the film's plane", "methods_and_checks": ["DFT, for one domain at 0 K, from structures that the learned potential PET-MAD proposed. Each functional has its own relaxations. Against measurements, the static permittivity of stress-free cells in r²SCAN+rVV10 had errors of −31 to +145% (8 values) in HfO2 and its alloys and −11 to +27% (6 values) in ZrO2 and its alloys."], "members": [{"member": "Sr", "r²SCAN+rVV10": 20.9, "r²SCAN": 21.3, "PBEsol": 22.0, "LDA": 20.8}, {"member": "Mg", "r²SCAN+rVV10": 20.4, "r²SCAN": 20.8, "PBEsol": 21.5, "LDA": 20.4}, {"member": "Ca", "r²SCAN+rVV10": 20.5, "r²SCAN": 20.9, "PBEsol": 21.6, "LDA": 20.5}, {"member": "Ba", "r²SCAN+rVV10": 20.9, "r²SCAN": 21.4, "PBEsol": 22.1, "LDA": 20.9}, {"member": "Be", "r²SCAN+rVV10": 20.2, "r²SCAN": 20.7, "PBEsol": 21.3, "LDA": 20.2}, {"member": "Zn", "r²SCAN+rVV10": 20.5, "r²SCAN": 20.9, "PBEsol": 21.6, "LDA": 20.5}], "agreement": {"margin": 0.2, "all methods": {"on_each_member's_sign": {"agree": 6, "disagree": 0}, "on_each_pair's_order": {"agree": 8, "disagree": 0, "too_close_to_tell": 7}}, "r²SCAN against r²SCAN+rVV10": {"on_each_member's_sign": {"agree": 6, "disagree": 0}, "on_each_pair's_order": {"agree": 8, "disagree": 0, "too_close_to_tell": 7}, "mean_difference": 0.433, "mean_absolute_difference_as_percent_of_the_mean_size": 2.1, "mean_absolute_difference_in_changes_between_members_as_percent_of_their_mean_size": 16.0}, "PBEsol against r²SCAN+rVV10": {"on_each_member's_sign": {"agree": 6, "disagree": 0}, "on_each_pair's_order": {"agree": 10, "disagree": 0, "too_close_to_tell": 5}, "mean_difference": 1.12, "mean_absolute_difference_as_percent_of_the_mean_size": 5.4, "mean_absolute_difference_in_changes_between_members_as_percent_of_their_mean_size": 10.0}, "LDA against r²SCAN+rVV10": {"on_each_member's_sign": {"agree": 6, "disagree": 0}, "on_each_pair's_order": {"agree": 10, "disagree": 0, "too_close_to_tell": 5}, "mean_difference": -0.0167, "mean_absolute_difference_as_percent_of_the_mean_size": 0.1, "mean_absolute_difference_in_changes_between_members_as_percent_of_their_mean_size": 10.0}}}, {"quantity": "the tetragonal phase's static permittivity normal to the film, with its fourfold axis in the film's plane", "methods_and_checks": ["DFT, for one domain at 0 K, from structures that the learned potential PET-MAD proposed. Each functional has its own relaxations. Against measurements, the static permittivity of stress-free cells in r²SCAN+rVV10 had errors of −31 to +145% (8 values) in HfO2 and its alloys and −11 to +27% (6 values) in ZrO2 and its alloys."], "members": [{"member": "Ba", "note": "In every method the tetragonal cell has distorted with the cell's own period, and only 22 to 41% of the Hf and Zr that could have eight bonds keep them. That can halve its permittivity.", "r²SCAN+rVV10": 41.9, "r²SCAN": 42.2, "PBEsol": 46.6, "LDA": 48.2}, {"member": "Be", "note": "In every method the tetragonal cell has distorted with the cell's own period, and only 0 to 44% of the Hf and Zr that could have eight bonds keep them. That can halve its permittivity.", "r²SCAN+rVV10": 38.4, "r²SCAN": 19.4, "PBEsol": 19.6, "LDA": 37.5}, {"member": "Zn", "note": "In every method the tetragonal cell has distorted with the cell's own period, and only 7 to 55% of the Hf and Zr that could have eight bonds keep them. That can halve its permittivity. The tetragonal phase's ions don't respond linearly to fields of ±1 MV/cm in r²SCAN+rVV10, so its linear values may hold only for much smaller ones.", "r²SCAN+rVV10": 63.6, "r²SCAN": 39.7, "PBEsol": 32.9, "LDA": 51.1}], "agreement": {"margin": 0.4, "all methods": {"on_each_member's_sign": {"agree": 3, "disagree": 0}, "on_each_pair's_order": {"agree": 2, "disagree": 1}}, "r²SCAN against r²SCAN+rVV10": {"on_each_member's_sign": {"agree": 3, "disagree": 0}, "on_each_pair's_order": {"agree": 2, "disagree": 1}, "mean_difference": -14.2, "mean_absolute_difference_as_percent_of_the_mean_size": 30.0, "mean_absolute_difference_in_changes_between_members_as_percent_of_their_mean_size": 96.0}, "PBEsol against r²SCAN+rVV10": {"on_each_member's_sign": {"agree": 3, "disagree": 0}, "on_each_pair's_order": {"agree": 2, "disagree": 1}, "mean_difference": -14.9, "mean_absolute_difference_as_percent_of_the_mean_size": 37.7, "mean_absolute_difference_in_changes_between_members_as_percent_of_their_mean_size": 140.5}, "LDA against r²SCAN+rVV10": {"on_each_member's_sign": {"agree": 3, "disagree": 0}, "on_each_pair's_order": {"agree": 3, "disagree": 0}, "mean_difference": -2.37, "mean_absolute_difference_as_percent_of_the_mean_size": 13.7, "mean_absolute_difference_in_changes_between_members_as_percent_of_their_mean_size": 74.6}}}]}